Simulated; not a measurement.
{"formula": "Sr2RuRhGe2", "space_group": "P-4m2", "property": "plasma frequency and Fermi velocity", "method": {"name": "r²SCAN", "program": "The DFT code and BoltzTraP2 26.3.1", "known_error": "In our tests on 28 metals, its plasma frequencies missed the measured ones by 13% in the median and were mostly too high, most of all in the magnets Fe and FeSn, at 1.7 and 2.6 times the measured."}, "notes": ["BoltzTraP2 interpolated the bands from 147 irreducible k-points. The sums over the Fermi surface are at 300 K, without spin–orbit coupling. The plasma frequency is Drude's, unscreened. All electrons are taken to have one mean free path λ, which isn't calculated. Correlations that make electrons heavier are left out."], "structure": {"cell": {"a": 4.307, "c": 7.479}, "sites": [["Sr", "2g", 0, 0.5, 0.3146], ["Ru", "1a", 0, 0, 0], ["Rh", "1b", 0.5, 0.5, 0], ["Ge", "2g", 0, 0.5, 0.8327]], "relaxed_in": "r²SCAN", "starting_structure": "a calculated one from the Open Quantum Materials Database"}, "values": {"plasma_frequency_eV": 2.86, "rms_fermi_velocity_1e5_m_per_s": 3.63, "resistivity_times_mean_free_path_1e-16_ohm_m2": 22.3, "lowest_plasma_frequency_eV": 2.8, "highest_plasma_frequency_eV": 2.97, "resistivity_times_mean_free_path_along_best_axis_1e-16_ohm_m2": 21.2, "resistivity_times_mean_free_path_along_worst_axis_1e-16_ohm_m2": 22.9}, "ground_state": {"method": "r²SCAN", "program": "dft", "energy_above_hull_meV_per_atom": 3, "magnetic_order": "none"}, "notes_on_the_results": {"notes": ["The plasma frequency is 2.80 eV in the ab plane and 2.97 along c, with a root mean square of 2.86. On their own k-mesh, these sums have 0.55 states per eV and atom at the Fermi level.", "The resistivity times λ is 22.9 × 10⁻¹⁶ Ω m² in the ab plane and 21.2 along c, with a harmonic mean of 22.3."]}, "run_times": {"this_property": ["r²SCAN single point with band energies, 2 runs (6 atoms, 384 k-points): 18 s (bands at 65 k-points) and 22 s (bands at 147 k-points) on 4 vCPUs (AMD EPYC).", "r²SCAN single point with band energies (6 atoms, 384 k-points, bands at 320 k-points): 15 s on 16 vCPUs (AMD EPYC).", "BoltzTraP2, band interpolation and Boltzmann transport, 2 runs (6 atoms, 5 bands): 3 s (65 irreducible k-points) and 4 s (147 irreducible k-points) on 4 vCPUs (AMD EPYC).", "Together these used 7.1 vCPU-minutes."]}}